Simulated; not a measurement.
{"formula": "Bi2Sn4Se7", "space_group": "C2/m", "property": "plasma frequency and Fermi velocity", "method": {"name": "r²SCAN+rVV10", "program": "The DFT code and BoltzTraP2 26.3.1", "known_error": "In our tests on 28 metals, its plasma frequencies missed the measured ones by 13% in the median and were mostly too high, most of all in the magnets Fe and FeSn, at 1.7 and 2.6 times the measured."}, "notes": ["BoltzTraP2 interpolated the bands from 9674 irreducible k-points. The sums over the Fermi surface are at 300 K, without spin–orbit coupling. The plasma frequency is Drude's, unscreened. All electrons are taken to have one mean free path λ, which isn't calculated. Correlations that make electrons heavier are left out."], "caution": "Some of these results are doubtful; see the notes after them.", "values": {"plasma_frequency_eV": 1.07, "rms_fermi_velocity_1e5_m_per_s": 4.59, "resistivity_times_mean_free_path_1e-16_ohm_m2": 221, "lowest_plasma_frequency_eV": 0.63, "highest_plasma_frequency_eV": 1.58, "resistivity_times_mean_free_path_along_best_axis_1e-16_ohm_m2": 111, "resistivity_times_mean_free_path_along_worst_axis_1e-16_ohm_m2": 483}, "structure": {"cell": {"a": 13.391, "b": 5.937, "c": 9.414, "beta": 98.72}, "sites": [["Bi", "4i", 0.2109, 0, 0.1452], ["Sn", "4i", 0.0744, 0, 0.7337], ["Sn", "4i", 0.3586, 0, 0.5577], ["Se", "2a", 0, 0, 0], ["Se", "4i", 0.1475, 0, 0.4314], ["Se", "4i", 0.2819, 0, 0.8661], ["Se", "4i", 0.4202, 0, 0.2858]], "relaxed_in": "r²SCAN+rVV10", "starting_structure": "a calculated one from the Materials Project"}, "ground_state": {"method": "r²SCAN+rVV10", "program": "dft", "energy_above_hull_meV_per_atom": 58, "magnetic_order": "none"}, "notes_on_the_results": {"notes": ["The plasma frequency is 1.58 eV along b, 0.71 at 3° from c and 0.63 at 3° from the normal to the bc plane, with a root mean square of 1.07. On their own k-mesh, these sums have 0.059 states per eV and atom at the Fermi level.", "The resistivity times λ is 111 × 10⁻¹⁶ Ω m² along b, 391 at 3° from c and 483 at 3° from the normal to the bc plane, with a harmonic mean of 221.", "In this method it has few carriers, whose number rests on a slight overlap of the bands, so these figures are only rough.", "The remaining notes are on the crystal's structure and ground state.", "The ground state's bands, in r²SCAN+rVV10, touch or overlap only slightly, and that functional can close a real gap."]}, "run_times": {"this_property": ["r²SCAN+rVV10 single point with band energies, 18 runs (13 atoms, 120 k-points): from 17 s (bands at 58 k-points) to 2.4 min (bands at 1,612 k-points) on 16 vCPUs (AMD EPYC), summing to 22 min.", "BoltzTraP2, band interpolation and Boltzmann transport, 4 runs (13 atoms, 5 bands): from 2 s (58 irreducible k-points) to 9 s (1,214 irreducible k-points) on 4 vCPUs (Intel Xeon), summing to 15 s.", "BoltzTraP2, band interpolation and Boltzmann transport, 2 runs (13 atoms, 5 bands): 62 s (3,302 irreducible k-points) and 5.5 min (9,674 irreducible k-points) on 32 vCPUs (AMD EPYC).", "Together these used 9.4 vCPU-hours."]}}